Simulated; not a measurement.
{"formula": "Ag2CrO4", "space_group": "I-42m", "property": "Bader charges", "method": {"name": "r²SCAN, with Bader's analysis of the density", "program": "our DFT code", "known_error": "In our tests on over 100 crystals, our DFT code's and VASP's mean charges of an element differed by 0.01 e in the median, and by about 0.3 e at most, in perchlorates, where our DFT code's match a calculation with all the electrons."}, "notes": ["A Bader charge is not an oxidation state: in a salt it's usually smaller, and in an alloy it also counts how the atoms share the space.", "Our own script averages the atoms' charges, and gives any maximum of the density on a bond between two like atoms of a non-metal or metalloid to those atoms.", "The remaining notes are on the crystal's structure and ground state.", "The gap in r²SCAN is typically 20 to 30% too narrow, by our tests."], "values": {"mean_charges_e": {"Ag": 0.8, "Cr": 2.15, "O": -0.94}, "mean_basin_volumes_Å3": {"Ag": 21.6, "Cr": 7.2, "O": 15.8}}, "structure": {"cell": {"a": 5.496, "c": 7.939}, "sites": [["Ag", "4d", 0, 0.5, 0.25], ["Cr", "2a", 0, 0, 0], ["O", "8i", 0.1751, 0.1751, 0.119]], "relaxed_in": "r²SCAN", "starting_structure": "a calculated one from the Alexandria database"}, "ground_state": {"method": "r²SCAN", "program": "our DFT code", "energy_above_hull_meV_per_atom": 52, "magnetic_order": "none"}, "notes_on_the_results": {"notes": ["The basins leave out 5% of the cell, where the density is under 0.001 electrons per bohr³.", "The remaining notes are on the crystal's structure and ground state.", "The crystal lies 52 meV per atom above another structure of this formula, one built by analogy with a form of Ag₂MoO₄, in space group Fd-3m.", "Another structure of this formula, a measured one (COD 1509782) in space group Pnma, lies 50 meV per atom below the crystal."]}, "run_times": {"this_property": ["Our DFT code, r²SCAN single point with Bader charges (7 atoms, 7×7×7 k-mesh): 11 s on 4 vCPUs (AMD EPYC)."]}}